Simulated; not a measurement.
{"formula": "FeS6F2", "space_group": "P-1", "property": "surface energy and band edges", "of": {"face": "(0 0 1)", "terminations": ["F, with Fe at 0.49 Å beneath it as cut", "S, with S at 0.50 Å and S at 1.31 Å beneath it as cut"]}, "method": {"name": "r²SCAN+rVV10 on a slab, with HSE06 for the band edges that are marked so", "program": "dft", "known_error": "Magnets with a gap are untested, and on ten faces of other crystals ionisation energies were on average 0.8 eV too low in r²SCAN and 0.4 eV off in HSE06, and up to 1.7 and 1.1 too low."}, "notes": ["The slab was started in the crystal's magnetic order, and no other was tried at the face.", "Layers, chains or molecules can stay where the learned potential left them, with forces under the limit, so the outer atoms' moves are unsure.", "The moments are sizes, for each element's outermost atoms, however deep those lie. Each is within a sphere whose radius is about 0.4 of its atom's shortest bond, so a change in that bond at the face changes the value by that alone.", "The cut breaks 4.1 Fe–S (2.52 Å) bonds per nm², for the two new faces together.", "The slab's two sides differ, so its energy and stress are their means, and any pair of numbers is in the order of the terminations.", "The slab's atoms weren't shaken in DFT, so any distortion that orders the orbitals at the face may have been missed. In our tests with a U on six faces whose ions have a choice of orbitals, shaking lowered two surface energies, by 12 and 23%.", "The slab is bare and stoichiometric. A learned potential (PET-OMat) chose its cut and starting positions, from which r²SCAN+rVV10 relaxed it, with its middle held. A reconstruction may have been missed.", "The remaining notes are on the crystal's structure and ground state.", "Without a U, the gap in r²SCAN+rVV10 of a compound with moments on an open d shell can be several times too narrow.", "r²SCAN+rVV10 can choose the wrong magnetic order, or give one to a crystal that really has none."], "caution": "Some of these results are doubtful; see the notes after them.", "values": {"mean_surface_energy_J_per_m2": 0.27, "ionisation_energy_eV": [5.41, 5.01], "electron_affinity_eV": [4.17, 3.78], "ionisation_energy_hse06_eV": [6.38, 5.7], "electron_affinity_hse06_eV": [3.96, 3.28], "mean_tensile_surface_stress_averaged_over_directions_N_per_m": -0.2, "outer_atoms_move_out_from_slab_middle_A": [{"F": -0.04}, {"S": 0.0}], "moment_within_spheres_of_topmost_atoms_μB": [{"Fe": 3.18}, {"Fe": 3.23}], "their_moment_within_spheres_in_the_crystal_μB": [{"Fe": 3.24}, {"Fe": 3.24}]}, "structure": {"cell": {"a": 3.668, "b": 6.701, "c": 6.993, "alpha": 77.53, "beta": 84.22, "gamma": 84.1}, "sites": [["Fe", "1a", 0, 0, 0], ["S", "2i", 0.0547, 0.757, 0.5738], ["S", "2i", 0.1414, 0.2638, 0.693], ["S", "2i", 0.1706, 0.4828, 0.2332], ["F", "2i", 0.4309, 0.8471, 0.9284]], "relaxed_in": "r²SCAN+rVV10", "starting_structure": "a calculated one from the Alexandria database", "slab": {"atoms": 54, "thickness_A": 20.4, "surface_cell": {"a": 7.34, "b": 7.3, "gamma": 114.1}}}, "ground_state": {"method": "r²SCAN+rVV10", "program": "dft", "energy_above_hull_meV_per_atom": 212, "magnetic_order": "antiferromagnetic"}, "notes_on_the_results": {"notes": ["Relaxed in a learned potential, the crystal itself gains a little by distorting, which may have lowered this surface energy by up to 0.02 J/m²."]}, "run_times": {"this_property": ["The learned potential PET-OMat, first guess at the structure, which DFT may not use (18 atoms): 20 s on 4 vCPUs (AMD EPYC).", "The learned potential PET-OMat, screening and relaxations of candidate slabs, 4 runs (at most 96 atoms): from 99 s (1 face) to 9.1 min (16 faces) on 16 vCPUs (AMD EPYC), summing to 16 min.", "r²SCAN+rVV10 relaxation in a fixed cell, 6 runs (spin-polarised, cell with vacuum): from 17 s (36 atoms, 6 k-points, 5 steps) to 2.7 min (72 atoms, 6 k-points, 16 steps) on 16 vCPUs, summing to 7.7 min.", "r²SCAN+rVV10 single point, 13 runs (spin-polarised): from 6 s (18 atoms, 36 k-points) to 2.2 min (54 atoms, 9 k-points, cell with vacuum) on 16 vCPUs, summing to 7.6 min.", "r²SCAN+rVV10 single point with band energies, 4 runs (spin-polarised): from 4 s (18 atoms, 3×3×3 k-mesh, bands at 1 k-point) to 2.2 min (108 atoms, 6 k-points, bands at 17 k-points, cell with vacuum) on 16 vCPUs (AMD EPYC), summing to 4.3 min.", "HSE06 single point with band energies (18 atoms, 3×3×3 k-mesh, bands at 3 k-points, spin-polarised): 23 s on 16 vCPUs (AMD EPYC).", "HSE06 single point, 3 runs (spin-polarised, cell with vacuum): from 49 s to 2.2 min (both of those: 36 atoms, 4 k-points) on 16 vCPUs, summing to 5.0 min.", "Together these used 11 vCPU-hours.", "These runs were for 3 cuts of its faces together."]}}